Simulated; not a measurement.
{"formula": "CdZnTe2", "space_group": "P-4m2", "property": "barrier to an atom's migration", "of": {"atom": "Te", "mechanism": "interstitial", "path": "the easiest that leads in all three directions"}, "method": {"name": "r²SCAN+rVV10 in a supercell, on paths from nudged elastic bands in the learned potential PET-OMat", "program": "The DFT code, with UPET 0.3.1 and ASE 3.30 for the paths", "known_error": "For insulators' own interstitials we have compared only four barriers with measurements, and plain r²SCAN was 0.2 to 0.4 eV too low for F in three fluorites, and 0.06 for Ag in AgBr."}, "notes": ["The barrier is the least energy, above the lowest form of one isolated interstitial, at which the hops that were found join into one network in three directions. The energy to make the interstitial, its binding to other defects, and zero-point motion are left out.", "Each energy has its own size correction, for the strain between the defect and its periodic copies, which the potential finds in a cell of 256 atoms.", "The atoms may move in turn, so at the saddle the one that moves farthest needn't be in the bottleneck.", "Within one search, any second potential only recalculates the energies, with no atom moved, and its figures aren't given here.", "The search follows a limited number of forms and hops, and can miss a lower path.", "Fixed settings of the search for hops, unless a run says otherwise: BFGS relaxes the defect's forms to 0.015 eV/Å or for 150 steps, whichever comes first. A band starts with 5 to 9 images between its ends, and has springs of 1 eV/Å² and the improved tangent. FIRE moves it to 0.3 eV/Å or for 25 steps, and then, with its top image climbing and looser limits for the others, to 0.04 eV/Å or for 80 steps. A band that passes a resting place is split there. A top image that hasn't settled is then moved on its own, by BFGS. A hop is given up if its ends relax to other places, if over 0.12 eV/Å is left on its top image, or if an atom jumps over 2.2 Å between images. In a larger cell BFGS relaxes each form and saddle to 0.01 eV/Å or for 110 steps, with a saddle kept from moving along its band. Any band still running 120 minutes into the search is stopped, and so is any relaxation at 180 minutes.", "Fixed settings of DFT's correction of a hop: it takes up to 10 quasi-Newton steps, which start from the potential's force constants and move no atom over 0.2 Å. They end once the next is predicted to change the energy by under 0.02 eV, or 0.06 after the last that is allowed, and that change is added. A saddle whose first forces reach 0.15 eV/Å (rms) is also tested by a step off it, if any step is left.", "The values leave out spin–orbit coupling.", "The remaining notes are on the crystal's structure and ground state.", "The gap in r²SCAN+rVV10 is typically 20 to 30% too narrow, by our tests.", "With spin–orbit coupling a gap in r²SCAN+rVV10 is usually too narrow, so it needn't be nearer the real one than the gap without."], "caution": "Some of these results are doubtful; see the notes after them.", "values": {"barrier_in_all_three_directions_eV": 0.7, "hops_calculated_in_DFT": [{"between": "form A and form B", "length_Å": 2.05, "saddle_above_the_lowest_form_eV": 0.48}, {"between": "form B and form B", "length_Å": 2.04, "direction": "along a", "saddle_above_the_lowest_form_eV": 0.62}, {"between": "form A and form A", "atoms_move_by_Å": [2.62, 1.49, 1.49], "saddle_above_the_lowest_form_eV": 0.7}, {"between": "form B and form B", "atoms_move_by_Å": [2.48, 1.73, 1.73], "saddle_above_the_lowest_form_eV": 0.71}], "neighbours_of_the_atom_that_moves_farthest": {"at_the_limiting_saddle": "1 Cd at 2.66 Å, 2 more Cd at 3.40 Å and 2 Zn at 3.63 Å", "nearest_other_atom_there": "Te at 2.92 Å", "nearest_Cd_there_had_they_not_moved": "1.85 Å"}, "size_correction_in_the_barrier_eV": 0.0, "by_the_learned_potential_alone": {"barrier_in_all_three_directions_eV": 0.56, "energies_along_the_limiting_hop_without_size_correction_eV": [0.0, 0.48, 0.39, 0.55, 0.56, 0.55, 0.42, 0.49, 0.0], "limiting_hop_bows_by_Å": 0.7}}, "structure": {"cell": {"a": 4.436, "c": 6.346}, "sites": [["Cd", "1a", 0, 0, 0], ["Zn", "1c", 0.5, 0.5, 0.5], ["Te", "2g", 0, 0.5, 0.2705]], "relaxed_in": "r²SCAN+rVV10", "starting_structure": "an ordered model of a disordered alloy, made by putting other elements into a structure from the Materials Project or the Crystallography Open Database and relaxing it with the learned potential PET-OMat"}, "ground_state": {"method": "r²SCAN+rVV10", "program": "dft", "energy_above_hull_meV_per_atom": 12, "magnetic_order": "none"}, "notes_on_the_results": {"notes": ["The supercell has 64 atoms and repeats every 12.7 Å, with the crystal's lattice held. The supercell is neutral, but its interstitial may pass charge to the crystal's bands, and a real one may be charged. PET-MAD was tried first, but didn't reach the saddle of a hop that might decide the barrier.", "The potential's own values, the hops' lengths, the neighbours at the saddle and the size corrections come from structures that the learned potential PET-OMat relaxed and DFT didn't. The potential was trained on PBE.", "As the potential relaxes it, without DFT, the interstitial can rest in several forms. Form A is a pair of Te atoms 2.80 Å apart, in place of one on a site of Te. Form B, which is 0.25 eV higher, is a pair of Te atoms 2.85 Å apart, in place of one on a site of Te. Form C, which is 0.57 eV higher, is a pair of Te atoms 2.70 Å apart, in place of one on a site of Te. Form D, which is 0.68 eV higher, is at (0.00, 0.00, 0.28), with 1 Cd at 2.65 Å and 4 Zn at 3.49 to 3.61 Å.", "For the lowest interstitial, the limiting saddle and 1 of the other saddles, DFT's energy is that of a structure which the potential relaxed and DFT didn't, since DFT's forces on it were already small. The path also needs 1 other kind of hop, with a lower saddle, which this calculation left to the potential.", "In the potential, and before any correction for the cell's size, the limiting hop has a resting place on the way, 0.17 eV below the saddle.", "The interstitial and the saddle were both started with a spin, and ended with none.", "On the potential's interstitial and saddle, r²SCAN+rVV10 found forces of 0.03 eV/Å (rms), so small that the energy to be gained by relaxing was only estimated.", "The easiest path, which crosses the crystal along a, or along a like direction in a separate row, takes 0.22 eV, by a calculation that rests partly on structures which only the potential PET-MAD relaxed.", "The remaining notes are on the crystal's structure and ground state.", "Another structure of this formula, one from the Materials Project in space group I-42d, lies 8 meV per atom below the crystal."]}, "run_times": {"this_property": ["The learned potential PET-MAD, relaxations and nudged elastic bands for an interstitial's hops (65 atoms, at least 14 paths, minima and saddles relaxed again with 257 atoms): 19 min on 16 vCPUs (AMD EPYC).", "The learned potential PET-OMat, relaxations and nudged elastic bands for an interstitial's hops (65 atoms, at least 16 paths, minima and saddles relaxed again with 257 atoms): 21 min on 16 vCPUs (AMD EPYC).", "The learned potential PET-OMat, finite-difference Hessian to precondition DFT's steps, 5 runs (65 atoms): 26 to 31 s each on 4 vCPUs (Intel Xeon), summing to 2.4 min.", "r²SCAN+rVV10 single point, 7 runs (65 atoms, 1 k-point, spin-polarised): 26 to 32 s each on 16 vCPUs, summing to 3.5 min.", "Together these used 12 vCPU-hours."]}}